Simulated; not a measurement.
{"step": "Ti(C2H4)(CH3)Cl2* → Ti(CH3)Cl2* + C2H4*", "face": "γ-TiAl(110)", "about": "Part of a network of reactions for the thermal atomic layer deposition of TiAl on itself. The slab was cut from the crystal at rev-vdW-DF2's lattice (a = 2.808, c = 4.064 Å), and is 8.4 Å thick, with its lowest 57% of atoms held and Al outermost. Its indices are those of the usual four-atom cell, whose a is √2 times that one. In rev-vdW-DF2 it had the lowest surface energy, by only 1 to 3%, of 8 endings of 5 low-index faces that aren't polar, each in its smallest cell, at chemical potentials midway between those of the film's equilibria with its two neighbouring solids. In rev-vdW-DF2's tests of this slab with Cl, CO and an adatom, a finer k-mesh than the energies' moved an energy of adsorption by up to 0.02 eV (1.3%), a wider cell (where the site was the same) by 0.02 eV (1.4%), and more held layers by 0.09 eV (6.0%), where the percentages are of those energies' mean size. The film is taken to be this form of the crystal, though it may grow in another, or be amorphous. The clean slab has no moment in rev-vdW-DF2, but r²SCAN+rVV10 has a magnetic state that is 5 meV an atom lower, which isn't used.", "method": "Plane-wave PAW DFT in our DFT code. rev-vdW-DF2 made the structures and vibrations, from starts that learned potentials proposed, and r²SCAN+rVV10, optB88-vdW and RPBE are single points on those structures. optB88-vdW is close kin to rev-vdW-DF2, so their agreement shows little, and RPBE has no dispersion, so it binds large fragments too weakly. A star marks what is adsorbed. Each fragment is alone in its cell on a clean face, where a film that grows is crowded and rough. Energies are electronic, with no zero-point energy unless they say so. The slab is Al48Ti36, with its lowest 48 atoms held, in a cell of 1.37 nm² by 25 Å, with a dipole correction. Its k-mesh is 2×2 shifted for structures and 3×3 for energies, which are extrapolated from a Gaussian smearing of 0.2 eV. Each energy had a search for lower electronic states. rev-vdW-DF2's also tested for a magnet, and the other methods have spin only where it found one. Wavenumbers are with the slab held still, so by the reduced mass the stretch of a bond to one of its atoms is too low, by up to about half where that atom is much the lighter. Reactants and products are each at their lowest found, and apart, from runs that aren't among those timed here. Atoms count as bonded within 1.22 times the sum of their covalent radii plus 0.1 Å, and hollows of different stacking aren't told apart.", "search": "The learned potential PET-MAD began 32 scans, and refined the lowest, which it also tried at 24 other places. Another learned potential climbed from 32 copies of the lowest tops. DFT tried 3 of the lowest paths, and a lower one may exist. Moves between sites and conformers are taken to be faster than the step. One calculator jumped between all these structures, which is the likely cause of any warning on its trajectory's energy.", "known_errors": ["Against 15 barriers of small molecules on Ru, Rh, Ir and NiAl, derived from measurements (three are those of functionals that match molecular beams, one of them RPBE), the mean absolute error was 0.41 eV (46% of the mean size) in rev-vdW-DF2, 0.50 (55%) in r²SCAN+rVV10, 0.35 (39%) in optB88-vdW and 0.16 (18%) in RPBE. On average rev-vdW-DF2 put the 7 from the gas 0.56 eV (77%) too low, the 5 splittings on the surface 0.29 eV (31%) too low and the 3 recombinations 0.28 eV (22%) too high. In rev-vdW-DF2, 29 differences between them of over 0.2 eV (0.87 on average) were 58% off, and 86% had the right sign. So rev-vdW-DF2 missed our pass mark (0.2 eV and 25%, with differences under 50% off and 85% right in sign). RPBE met it. Trends between faces are barely tested. No measured case had a halogen, a precursor or a large ligand, or was on Mo or a silicide.", "In all 26 whole reactions that were checked against tabulated enthalpies (of metal halides, carbonyls and RuO₄), all four methods put the way from the gaseous precursor to the film too far uphill, by a mean 1.6 to 1.9 eV a molecule (47% to 57% of the mean size). Their spread doesn't show this error, and how it's shared among the steps is unknown.", "A random 162 steps were searched again on PET-MAD alone, about three times as hard and from another seed. In rev-vdW-DF2 its top was over 0.1 eV lower (about 14% of a typical barrier) in 24, and that much higher in 11. Only 10 of the lower ones were converged saddles that lead to the products, and those were at most 0.5 eV lower.", "As a test of the program alone, VASP made r²SCAN+rVV10 single points on the same structures for 1099 steps of smaller fragments without spin. Its barriers differed from our DFT code's by a mean 0.004 eV (0.6% of their mean size), and by at most 0.03."], "outcome": "The top is a saddle that was converged on DFT's forces, with a negative curvature along its mode. DFT relaxations from its two sides gave the structures before and after it. Those could stop at 0.05 eV/Å, so either may be a shelf and no true minimum.", "top_above_the_reactants_eV": {"rev-vdW-DF2": 0.62, "r²SCAN+rVV10": 0.72, "optB88-vdW": 0.61, "RPBE": 0.59, "range": "0.13 eV, 20% of their mean size (0.11 eV without RPBE)"}, "reaction_energy_eV": {"rev-vdW-DF2": 0.5, "r²SCAN+rVV10": 0.51, "optB88-vdW": 0.59, "RPBE": 0.57, "range": "0.09 eV, 17% of their mean size (0.09 eV without RPBE)", "signs": "agree"}, "rates": {"about": "By transition-state theory, at kT/h over the highest in free energy of the top and the two sides, with no tunnelling, diffusion or count of equivalent paths. Where two fragments meet, a constant is per site, and is to be multiplied by both coverages. The adsorbate's atoms vibrate harmonically on a rigid slab, with imaginary modes and those under 50 cm⁻¹ raised to that, which understates the entropy of what is loosely bound.", "°C": [200, 300, 400], "forward": {"rev-vdW-DF2_zero_point_change_to_the_top_eV": -0.04, "rev-vdW-DF2_prefactor_over_the_top_at_300_°C_per_s": "1.1e+13", "log10_rate_constant_per_s": {"rev-vdW-DF2": [6.8, 7.9, 8.7], "r²SCAN+rVV10": [5.8, 7.1, 8.0], "optB88-vdW": [6.9, 8.0, 8.8], "RPBE": [7.2, 8.2, 9.0], "range": [1.4, 1.1, 1.0], "range_without_RPBE": [1.1, 0.9, 0.8]}}, "backward": {"rev-vdW-DF2_zero_point_change_to_the_top_eV": 0.01, "rev-vdW-DF2_prefactor_over_the_top_at_300_°C_per_s": "8.5e+12", "log10_rate_constant_per_s": {"rev-vdW-DF2": [11.5, 11.8, 12.0], "r²SCAN+rVV10": [10.7, 11.1, 11.4], "optB88-vdW": [12.6, 12.7, 12.7], "RPBE": [12.7, 12.8, 12.8], "range": [2.0, 1.7, 1.4], "range_without_RPBE": [1.9, 1.6, 1.3]}}}, "in_rev-vdW-DF2": {"apart": {"Ti(C2H4)(CH3)Cl2*": "Ti to 4 Al and 1 Ti; C to 1 Al (×3); Cl to 1 Al (×2)", "Ti(CH3)Cl2*": "Ti to 4 Al and 1 Ti; C to 1 Al; Cl to 1 Al (×2)", "C2H4*": "C to 1 Al and 1 Ti; C to 1 Al and 2 Ti; H to 1 Ti"}, "along_the_path": {"before": {"eV_against_the_top_on_the_structures_mesh": -0.64, "parting_Ti1–C5_Å": 2.39, "bonded": "Ti to 4 Al and 1 Ti; C to 1 Al (×3); Cl to 1 Al (×2)"}, "top": {"eV_against_the_top_on_the_structures_mesh": 0.0, "parting_Ti1–C5_Å": 3.79, "bonded": "Ti to 4 Al and 1 Ti; C to 1 Al (×3); Cl to 1 Al (×2)"}, "after": {"eV_against_the_top_on_the_structures_mesh": -0.06, "parting_Ti1–C5_Å": 4.01, "bonded": "Ti to 4 Al and 1 Ti; C to 1 Al (×3); H to 1 Ti; Cl to 1 Al (×2)"}}, "at_the_top": {"bonds_to_the_slab_Å": {"Ti1–Ti(s)": [2.65], "Ti1–Al(s)": [2.74, 2.81, 2.91, 2.91], "C2–Al(s)": [1.99], "C5–Al(s)": [2.06], "C8–Al(s)": [2.2], "Cl12–Al(s)": [2.41], "Cl13–Al(s)": [2.49]}, "own_bonds_Å": {"C2–C5": 1.53, "Ti1–C8": 2.24, "Ti1–Cl12": 2.41, "Ti1–Cl13": 2.37}, "bader_charge_e": -2.38, "bader_charges_e": {"Ti1": 1.12, "C2": -0.64, "C5": -0.64, "C8": -0.72, "Cl12": -0.76, "Cl13": -0.74}, "work_function_eV": {"clean": 4.29, "with_it": 4.38}, "d_band_centre_of_the_bonded_atoms_when_clean_eV": 1.13, "largest_move_of_a_slab_atom_Å": 0.38, "wavenumbers_cm-1": "58i 58 79 90 132 140 151 162 165 191 197 235 263 286 327 386 409 459 523 551 599 604 911 947 960 1077 1165 1185 1352 1368 1380 1385 2796 2806 2886 2911 2930 2981 2998", "structure_Å": "Ti1 0.00 0.00 1.41; C2 2.10 3.73 2.02; H3 1.13 3.51 2.48; H4 2.67 4.38 2.71; C5 2.87 2.46 1.65; H6 3.91 2.72 1.36; H7 3.00 1.71 2.45; C8 1.80 -1.01 2.29; H9 1.67 -0.11 2.93; H10 1.36 -1.88 2.80; H11 2.89 -1.15 2.28; Cl12 -1.54 -1.57 2.40; Cl13 -1.17 1.79 2.43; Ti(s) -0.06 0.16 -1.23; Al(s) -2.13 -1.27 0.09; Al(s) 2.08 -1.21 0.11; Al(s) -2.05 1.61 0.11; Al(s) 2.06 1.51 0.01; Al(s) 1.82 4.57 0.24"}}, "doubts": ["Some of these results are doubtful; see the notes after them."], "notes_on_the_results": {"doubts": ["Ti(CH3)Cl2* has a moment, but r²SCAN+rVV10 would make the whole slab a magnet. So that method ran without spin, and its energy includes rev-vdW-DF2's change with spin, of -0.01 eV.", "Ti(CH3)Cl2* has a moment in RPBE that differs from rev-vdW-DF2's by over 2 μB, so that energy may include the slab's own magnetism."]}, "run_times": ["a search for a fragment's poses with the learned potential PET-MAD (97 atoms): 957 s on 16 vCPUs (Intel Xeon).", "a search for a step's saddles with the learned potential PET-MAD (97 atoms): 2,969 s on 16 vCPUs (Intel Xeon).", "rev-vdW-DF2 search for a saddle and its ends in our DFT code, with the learned potential PET-MAD choosing the steps (97 atoms): 1,003 s on 16 vCPUs (Intel Xeon).", "rev-vdW-DF2 relaxation of a slab in our DFT code (84 atoms): 24 s on 16 vCPUs (AMD EPYC).", "rev-vdW-DF2 single point on a slab in our DFT code, with a search for lower electronic states, 3 runs (84 to 97 atoms): 22 to 343 s each on 16 vCPUs (AMD EPYC).", "r²SCAN+rVV10 single point on a slab in our DFT code, with a search for lower electronic states, 2 runs (84 to 97 atoms): 85 to 210 s each on 16 vCPUs (AMD EPYC).", "optB88-vdW single point on a slab in our DFT code, with a search for lower electronic states, 2 runs (84 to 97 atoms): 35 to 55 s each on 16 vCPUs (AMD EPYC).", "RPBE single point on a slab in our DFT code, with a search for lower electronic states, 2 runs (84 to 97 atoms): 26 to 63 s each on 16 vCPUs (AMD EPYC, Intel Xeon).", "searches for saddles and their ends with a learned potential, and not DFT (97 atoms): 40 s on one shared H100.", "rev-vdW-DF2 force constants of an adsorbate by finite differences in our DFT code, 3 runs (97 atoms): 327 to 636 s each on 16 vCPUs (AMD EPYC, Intel Xeon)."]}